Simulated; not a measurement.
{"material": "I4/mcm Hf₂Ge(101) on P-3m1 PtSe₂(0001)", "family": "joints between two conductors", "design": {"substrate": "PtSe2", "film": "Hf2Ge", "fit": 1}, "method": "One abrupt interface between two stoichiometric slabs in vacuum, at 0 K, with the film strained to the substrate. Indices are on the axes of each space group's standard setting. Each crystal was relaxed beforehand in r²SCAN+rVV10 in VASP. The learned potential PET-MAD ranked its faces and endings, and with D3 chose the arrangement, and but for magnetic metals and some other magnets set the film's thinning and inner displacements and each slab's far face, which DFT holds as they are. r²SCAN+rVV10 in our DFT code (PAW, 480 eV, dipole correction) relaxed up to 6 Å on each side of the interface, and the same atoms of each slab alone, for up to three pairs of endings. The values are those of the pair with the highest work of separation less the cost of its two cuts, which is the potential's less what the bare slabs gain in DFT.", "check_against_measurements": {"summary": "The works were compared with published values for 30 pairs. The 6 pairs of solid elements, whose values rest on estimated surface energies, were 0.27 J/m² off (root mean square), but the 24 of a metal on a carbide, nitride or boride, mostly measured as liquid drops and then raised by 28% (the median by which the solid metals' calculated surface energies exceed their liquids' measured surface tensions), were 1.3 J/m² too high on average, and their differences hardly beat predicting none (1.15 against 1.26 J/m²). The work functions of 41 faces, nearly all of elements, were 0.31 eV off, and 0.11 eV too low on average. Works between other compounds, and the distance, are unchecked. About a fifth of the library was added after this comparison: most of its magnets, ordered alloys and semimetals, every crystal of over 24 atoms, and those with Pr, Nd or a noble gas.", "properties": {"work of separation": {"bar": "missed, with an error in a change of 1.18 J/m², against a bar of 0.45 and 1.44 for predicting no change", "least_change_taken_as_resolved": "1.45 J/m²"}, "contact potential": {"bar": "missed, with an error in a change of 0.41 eV, against a bar of 0.30 and 0.82 for predicting no change", "least_change_taken_as_resolved": "0.45 eV"}}}, "warnings": ["Nothing tests how far the two crystals would react in time, or whether this interface could be grown. Other faces, endings or oxygen contents can give very different values."], "caution": "Some of these results are doubtful; see the notes after them.", "substrate": {"formula": "PtSe2", "space_group": "P-3m1", "lattice_lengths_A": [3.73, 3.73, 5.346], "face": "(0001)", "cells_in_the_ending": 1, "outer_planes_before_relaxing": "Se, Pt at 1.3 Å, Se at 2.6 Å", "on_the_relaxed_bare_face": "each element's outermost atom lies at a depth of 0.0 Å for Se and 1.3 Å for Pt", "bare_work_function_eV": 4.95}, "film": {"formula": "Hf2Ge", "space_group": "I4/mcm", "lattice_lengths_A": [6.576, 6.576, 5.258], "face": "(101)", "cells_in_the_ending": 1, "outer_planes_before_relaxing": "Hf, Ge at 0.4 Å, Hf at 0.8 Å, Hf at 2.1 Å", "on_the_relaxed_bare_face": "each element's outermost atom lies at a depth of 0.0 Å for Hf and 0.0 Å for Ge", "note": "The lattice lengths are the unstrained crystal's, and the bare levels the strained film's.", "bare_work_function_eV": 3.61}, "fit": "3 cells of Hf₂Ge(101) on 7 of PtSe₂(0001), with [010] along [1-100], in 84.4 Å² and 117 atoms; the film is strained by +3.4% and −1.7% in the plane and +0.0% along its normal", "values": {"work_of_separation_J_per_m2": 1.7, "shortest_distance_across_A": 2.56, "contact_potential_eV": -1.34}, "standard_errors": {"contact_potential_eV": 0.17}, "definitions": {"work_of_separation_J_per_m2": "The energy to part the interface into two relaxed slabs, with the film still strained.", "shortest_distance_across_A": "The shortest distance between an atom of the substrate and one of the film.", "contact_potential_eV": "The film's work function less the substrate's, on the bare faces that join.", "standard_errors": "Rough allowances for tied endings, a field in a slab, charge in r²SCAN's bands or a semimetal's gap on the k-mesh. They aren't statistical, and leave out the method's own error."}, "search": ["the learned potential PET-MAD, with D3's dispersion, relaxed 32 placings, and has a work of separation of 1.71 J/m² for this one", "PtSe₂ ends, before relaxing and in one cell of its face, in Se, Pt at 1.3 Å, Se at 2.6 Å", "Hf₂Ge ends, before relaxing and in one cell of its face, in Hf, Ge at 0.4 Å, Hf at 0.8 Å, Hf at 2.1 Å"], "other_endings": [], "bonding": "shortest distance across 2.56 Å (Hf–Se, the film's atom first); contacts within 1.17 times their covalent radii and 0.7 Å of both atoms' shortest: Hf–Se 16.6 per nm² at 2.56–3.02 Å, Ge–Se 1.2 per nm² at 2.68 Å, Hf–Pt 2.4 per nm² at 3.18–3.24 Å", "structure": {"cell_A": [[0.0, 6.461, 0.0], [-13.056, -3.231, 0.0], [0.0, 0.0, 40.32]], "symbols": "Se Pt Se Se Pt Se Se Pt Se Se Pt Se Se Pt Se Se Pt Se Se Pt Se Se Pt Se Se Pt Se Se Pt Se Se Pt Se Se Pt Se Se Pt Se Se Pt Se Se Pt Se Se Pt Se Se Pt Se Se Pt Se Se Pt Se Se Pt Se Se Pt Se Hf Ge Hf Hf Ge Hf Hf Ge Hf Hf Ge Hf Hf Ge Hf Hf Ge Hf Hf Ge Hf Hf Ge Hf Hf Ge Hf Hf Ge Hf Hf Ge Hf Hf Ge Hf Hf Ge Hf Hf Ge Hf Hf Ge Hf Hf Ge Hf Hf Ge Hf Hf Ge Hf", "substrate_atoms": 63, "positions_from_the_learned_potential_A": [[-9.32, 1.08, 7.25], [-11.19, -0.0, 8.56], [-11.19, 2.15, 9.84], [-9.33, 1.08, 12.54], [-11.19, -0.0, 13.85], [-11.19, 2.15, 15.15], [-9.34, 0.89, 17.52], [-11.07, -0.03, 19.0], [-11.16, 2.13, 20.33], [-5.59, 1.08, 7.25], [-7.46, -0.0, 8.56], [-7.46, 2.15, 9.84], [-5.6, 1.08, 12.54], [-7.46, 0.0, 13.85], [-7.46, 2.15, 15.15], [-5.34, 1.07, 17.78], [-7.52, -0.12, 18.81], [-7.53, 1.97, 20.12], [-7.46, 4.31, 7.25], [-9.32, 3.23, 8.56], [-9.32, -1.08, 9.84], [-7.46, 4.31, 12.54], [-9.33, 3.23, 13.85], [-9.33, -1.08, 15.15], [-7.49, 4.24, 17.67], [-9.31, 3.14, 18.88], [-9.28, -1.69, 21.44], [-1.86, 1.08, 7.25], [-3.72, -0.0, 8.56], [-3.73, 2.15, 9.84], [-1.87, 1.08, 12.54], [-3.73, 0.0, 13.85], [-3.73, 2.15, 15.15], [-1.81, 1.02, 17.72], [-3.63, -0.08, 19.16], [-3.55, 2.1, 20.6], [-3.72, 4.31, 7.25], [-5.59, 3.23, 8.56], [-5.59, -1.08, 9.84], [-3.73, 4.31, 12.54], [-5.6, 3.23, 13.85], [-5.6, -1.08, 15.15], [-3.74, 4.26, 17.82], [-5.59, 3.16, 19.07], [-5.92, -1.07, 20.45], [-11.19, -2.15, 7.25], [-13.05, 3.23, 8.56], [-13.05, -1.08, 9.84], [-11.19, -2.15, 12.54], [0.0, 0.0, 13.85], [-13.06, -1.08, 15.15], [-11.11, -2.13, 17.72], [-12.98, 3.16, 18.96], [-12.93, -1.1, 20.21], [-13.05, 1.08, 7.25], [-1.86, 3.23, 8.56], [-1.86, 5.38, 9.84], [-13.06, 1.08, 12.54], [-1.87, 3.23, 13.85], [-1.87, 5.38, 15.15], [-0.08, 4.35, 17.56], [-1.82, 3.15, 18.97], [-1.7, 5.23, 20.36], [-6.03, 2.16, 33.07], [-12.93, -2.26, 33.0], [-2.41, 2.03, 32.35], [-4.23, 0.06, 31.22], [-6.92, 1.06, 30.75], [-0.87, 0.06, 30.41], [-2.55, 2.05, 29.11], [-5.2, 1.05, 28.73], [-3.51, 5.28, 28.33], [-0.87, 0.06, 27.08], [-3.51, 1.08, 26.69], [-6.16, 0.08, 26.31], [-3.49, 5.29, 25.07], [-1.82, 1.07, 24.62], [-4.49, 2.05, 24.28], [-6.15, 0.01, 23.05], [-0.16, 0.94, 22.59], [-2.88, 0.09, 22.25], [-10.38, -1.08, 33.07], [-4.22, 4.2, 33.0], [-6.77, -1.2, 32.35], [-8.58, 3.29, 31.22], [-11.28, -2.17, 30.75], [-5.22, 3.29, 30.41], [-6.9, -1.18, 29.11], [-9.55, -2.19, 28.73], [-7.86, 2.05, 28.33], [-5.22, 3.3, 27.11], [-7.88, 4.31, 26.67], [-10.52, 3.29, 26.27], [-7.84, 2.06, 25.0], [-6.14, 4.28, 24.69], [-8.78, -1.15, 24.24], [-10.66, 3.18, 22.95], [-4.38, 4.25, 22.67], [-7.06, 3.42, 22.24], [-1.68, 5.39, 33.07], [-8.58, 0.97, 33.0], [-11.12, 2.03, 32.35], [-12.94, 0.06, 31.22], [-2.57, 4.29, 30.75], [-9.57, 0.06, 30.41], [-11.26, 2.05, 29.11], [-0.85, 4.28, 28.73], [-12.21, -1.18, 28.33], [-9.58, 0.07, 27.08], [-12.22, 1.06, 26.67], [-1.8, 3.28, 26.3], [-12.22, -1.18, 24.96], [-10.5, 1.01, 24.59], [-0.18, 5.2, 24.27], [-1.82, 3.21, 22.75], [-8.76, 1.15, 22.56], [-11.33, -0.04, 22.1]], "relaxed_positions_A": [[-9.32, 1.08, 7.25], [-11.19, -0.0, 8.56], [-11.19, 2.15, 9.84], [-9.33, 1.08, 12.54], [-11.19, 0.0, 13.85], [-11.19, 2.15, 15.15], [-9.35, 0.92, 17.47], [-11.09, -0.06, 18.88], [-11.13, 2.11, 20.33], [-5.59, 1.08, 7.25], [-7.46, -0.0, 8.56], [-7.46, 2.15, 9.84], [-5.6, 1.08, 12.54], [-7.46, 0.0, 13.85], [-7.46, 2.15, 15.15], [-5.35, 1.06, 17.75], [-7.51, -0.08, 18.74], [-7.5, 2.04, 20.05], [-7.46, 4.31, 7.25], [-9.32, 3.23, 8.56], [-9.32, -1.08, 9.84], [-7.46, 4.31, 12.54], [-9.33, 3.23, 13.85], [-9.33, -1.08, 15.15], [-7.5, 4.28, 17.59], [-9.33, 3.14, 18.76], [-9.25, -1.65, 21.53], [-1.86, 1.08, 7.25], [-3.72, -0.0, 8.56], [-3.73, 2.15, 9.84], [-1.87, 1.08, 12.54], [-3.73, 0.0, 13.85], [-3.73, 2.15, 15.15], [-1.87, 0.97, 17.81], [-3.66, -0.11, 19.17], [-3.63, 2.1, 20.67], [-3.72, 4.31, 7.25], [-5.59, 3.23, 8.56], [-5.59, -1.08, 9.84], [-3.73, 4.31, 12.54], [-5.6, 3.23, 13.85], [-5.6, -1.08, 15.15], [-3.71, 4.25, 17.8], [-5.61, 3.19, 18.95], [-5.89, -1.01, 20.42], [-11.19, -2.15, 7.25], [-13.05, 3.23, 8.56], [-13.05, -1.08, 9.84], [-11.19, -2.15, 12.54], [0.0, 0.0, 13.85], [-13.06, -1.08, 15.15], [-11.17, -2.19, 17.66], [-12.99, 3.13, 19.0], [-12.92, -1.1, 20.25], [-13.05, 1.08, 7.25], [-1.86, 3.23, 8.56], [-1.86, 5.38, 9.84], [-13.06, 1.08, 12.54], [-1.87, 3.23, 13.85], [-1.87, 5.38, 15.15], [-0.06, 4.29, 17.62], [-1.84, 3.13, 19.01], [-1.67, 5.16, 20.51], [-6.05, 2.18, 33.12], [-12.95, -2.24, 33.05], [-2.44, 2.06, 32.4], [-4.26, 0.09, 31.27], [-6.95, 1.08, 30.8], [-0.89, 0.08, 30.46], [-2.58, 2.07, 29.16], [-5.23, 1.07, 28.78], [-3.53, 5.3, 28.38], [-0.87, 0.08, 27.1], [-3.51, 1.1, 26.73], [-6.17, 0.1, 26.33], [-3.48, 5.32, 25.08], [-1.81, 1.1, 24.64], [-4.49, 2.07, 24.31], [-6.16, 0.06, 23.05], [-0.12, 0.96, 22.65], [-2.93, 0.13, 22.26], [-10.4, -1.05, 33.12], [-4.25, 4.22, 33.05], [-6.79, -1.17, 32.4], [-8.61, 3.32, 31.27], [-11.3, -2.15, 30.8], [-5.25, 3.31, 30.46], [-6.93, -1.16, 29.16], [-9.58, -2.16, 28.78], [-7.88, 2.07, 28.38], [-5.22, 3.31, 27.12], [-7.87, 4.33, 26.72], [-10.55, 3.32, 26.32], [-7.82, 2.11, 25.04], [-6.14, 4.33, 24.7], [-8.8, -1.12, 24.3], [-10.62, 3.2, 22.98], [-4.39, 4.26, 22.67], [-7.09, 3.44, 22.26], [-1.7, 5.41, 33.12], [-8.6, 0.99, 33.05], [-11.14, 2.06, 32.4], [-12.96, 0.09, 31.27], [-2.59, 4.31, 30.8], [-9.6, 0.08, 30.46], [-11.28, 2.07, 29.16], [-0.87, 4.3, 28.78], [-12.24, -1.16, 28.38], [-9.58, 0.09, 27.12], [-12.22, 1.08, 26.72], [-1.81, 3.31, 26.32], [-12.21, -1.13, 25.0], [-10.48, 1.05, 24.63], [-0.17, 5.23, 24.32], [-1.82, 3.25, 22.8], [-8.74, 1.17, 22.64], [-11.3, 0.02, 22.11]], "largest_force_eV_per_A": 0.075}, "notes_on_the_results": {"warnings": ["PtSe₂ has few states at its Fermi level, which its faces, strain or doping can therefore move, and it's calculated without spin–orbit coupling. On this k-mesh its slab shows a gap of 0.35 eV, within which that level is unsure, and the standard errors allow half of it.", "The crystals have begun to react or mix, and the values include that. These atoms have lost at least half of their shortest bonds to their own crystal, and are bonded to the other: 1 Se of PtSe₂ (from Pt to Hf).", "The calculated cell of PtSe₂ differs in shape from its measured one by over 5%, so the fit and the strains may not be the real crystal's."]}, "run_times": ["structure search with the learned potential PET-MAD and D3 (117 atoms): 182 s on 16 vCPUs (AMD EPYC).", "r²SCAN+rVV10 relaxation of a slab in our DFT code, 3 runs (54 to 117 atoms): 97 to 1,629 s each on 16 vCPUs (Intel Xeon).", "r²SCAN+rVV10 single point of a slab in our DFT code (117 atoms): 713 s on 60 vCPUs (Intel Xeon).", "r²SCAN+rVV10 single point of a slab in our DFT code, 2 runs (54 to 63 atoms): 252 to 255 s each on 16 vCPUs (Intel Xeon)."]}